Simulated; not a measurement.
{"formula": "Y2CoB10", "space_group": "Pbam", "property": "relaxed structure and formation energy", "method": {"name": "r²SCAN", "program": "dft", "known_error": "On alloys and other crystals with few anions or none in our tests, it missed measured formation enthalpies by 0.05 eV per atom and volumes by 1.5% on average. Its competing phases and elements may have used one too. Put on one zero, their energies agreed within 0.13 meV per atom in nine of ten, but about one magnetic run in fifty ended in another state."}, "notes": ["A learned potential took the relaxation's first steps, and DFT finished it. No distortion of lower symmetry was looked for, except any that an order of spins or orbitals brings, so the crystal may be unstable against one.", "The hull is built from a list of measured and predicted phases of these elements, in the same method. Most of those were relaxed by a learned potential and then loosely by DFT, which in a few left the potential's cell as it was.", "In our tests the cohesive energies of 22 transition metals missed by 0.4 eV per atom on average, and a compound carries its elements' errors in proportion.", "The states at the Fermi level are averaged over about 0.1 eV.", "A label such as B1 counts that element's sites, in the structure's order.", "The formation energy is relative to hcp Y (ferromagnetic in r²SCAN, unlike the real metal; the moments lower that metal by about 40 meV per Y atom), ferromagnetic fcc Co (lower in r²SCAN than its usual form) and α-rhombohedral B.", "Our list of phases has no other structure of this formula, so none was compared.", "r²SCAN puts the magnetic metals Cr, Fe and Co too low in energy beside many of their compounds, so one that has been made can seem unstable, most of all where that element is among its competing phases. In our tests, the formation energies of CoSb, Co₂P, Zr₂Co, HfCo₂, FeGe, FeSi and Cr₃Si lay about 0.1 to 0.2 eV per atom above measured ones, but those of Pt's alloys with Cr or Fe (CrPt₃, FePt, FePt₃ and Fe₃Pt) lay about as far below."], "values": {"formation_energy_eV_per_atom": -0.573, "energy_above_hull_meV_per_atom": 0, "cohesive_energy_eV_per_atom": 6.33, "band_gap_eV": 0.0, "states_at_fermi_level_per_eV_per_atom": 0.18, "unenhanced_sommerfeld_coefficient_mJ_per_K2_per_mol_of_atoms": 0.43, "density_g_per_cm3": 4.53, "volume_Å3_per_atom": 9.73, "magnetic_order": "none", "dimensions_of_bonding": 3, "is_polar": false, "nearest_neighbours_Å": {"B–B": 1.65, "Co–B": 2.06, "Y–B": 2.82}, "neighbours": {"Y": "20 B at 2.82 to 3.03 Å, 2 Co at 3.03 Å and 3 Y (1 at 3.68 and 2 at 3.79 Å)", "Co": "8 B (2 at 2.06, 4 at 2.08 and 2 at 2.10 Å) and 4 Y at 3.03 Å", "B1": "4 B (1 at 1.65, 1 at 1.73 and 2 at 1.75 Å), 1 Co at 2.06 Å and 4 Y (2 at 2.82 and 2 at 3.03 Å)", "B2": "4 B (1 at 1.67 and 3 at 1.76 Å), 1 Co at 2.10 Å and 4 Y (2 at 2.84 and 2 at 2.94 Å)", "B3": "5 B at 1.65 to 1.76 Å and 4 Y (2 at 2.89 and 2 at 2.96 Å)", "B4": "4 B at 1.66 to 1.76 Å, 1 Co at 2.08 Å and 4 Y (2 at 2.89, 1 at 2.90 and 1 at 2.93 Å)"}, "lowest_mixture_of_other_formulas": [{"formula": "YB4", "space_group": "P4/mbm", "share_of_atoms": 0.721, "formation_energy_eV_per_atom": -0.66, "structure_is_from": "the Materials Project"}, {"formula": "CoB", "space_group": "Pnma", "share_of_atoms": 0.154, "formation_energy_eV_per_atom": -0.287, "structure_is_from": "the Materials Project"}, {"formula": "YB12", "space_group": "Fm-3m", "share_of_atoms": 0.125, "formation_energy_eV_per_atom": -0.265, "structure_is_from": "the Materials Project"}], "energy_above_that_mixture_meV_per_atom": -20}, "structure": {"cell": {"a": 5.533, "b": 11.05, "c": 4.138}, "sites": [["Y", "4g", 0.2001, 0.367, 0], ["Co", "2b", 0, 0, 0.5], ["B", "4h", 0.0286, 0.1857, 0.5], ["B", "4h", 0.1284, 0.5399, 0.5], ["B", "4h", 0.1595, 0.6981, 0.5], ["B", "8i", 0.1995, 0.1128, 0.2004]], "relaxed_in": "r²SCAN", "before_relaxation": {"source": "a calculated one from the Alexandria database", "space_group": "Pbam", "cell": {"a": 5.551, "b": 11.092, "c": 4.147}, "sites": [["Y", "4g", 0.1985, 0.3663, 0], ["Co", "2b", 0, 0, 0.5], ["B", "4h", 0.0295, 0.186, 0.5], ["B", "4h", 0.1278, 0.5401, 0.5], ["B", "4h", 0.1584, 0.698, 0.5], ["B", "8i", 0.2004, 0.1133, 0.1999]]}}, "notes_on_the_results": {"notes": ["The relaxed crystal is itself among the listed phases, one from Alexandria.", "No lower state came from starting with parallel or opposed spins."]}, "run_times": {"relaxation_and_ground_state": ["The learned potential PET-OMat, first guess at the structure, which DFT may not use (26 atoms): 12 s on 4 vCPUs (AMD EPYC).", "r²SCAN single point, 2 runs (26 atoms): 18 s (140 k-points, light settings) and 24 s (32 k-points, spin-polarised) on 4 vCPUs (AMD EPYC).", "r²SCAN single point, 11 runs: from 7 s (26 atoms, 168 k-points, light settings) to 61 s (52 atoms, 96 k-points, spin-polarised, light settings) on 16 vCPUs (AMD EPYC), summing to 3.9 min.", "r²SCAN relaxation (26 atoms, 168 k-points, 6 steps): 15 s on 16 vCPUs (AMD EPYC).", "r²SCAN single point with band energies (26 atoms, 180 k-points, bands at 170 k-points): 20 s on 16 vCPUs (AMD EPYC).", "Together these used 75 vCPU-minutes."]}}